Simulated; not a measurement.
{"formula": "Ga4GeSb2Te", "space_group": "I-42m", "property": "point defect", "of": {"defect": "Ge vacancy"}, "method": {"name": "DD-RSH-CAM supercell at one k-point, with the atoms held where r²SCAN+rVV10 left them after a search in PBEsol, and corrected for its size", "program": "VASP 6.6.1, with our DFT code for the band gap and the permittivities, and pydefect 0.10.1 for the correction", "known_error": "Seven anion vacancies' levels were 0.2 eV from measured ones on average."}, "notes": ["Charges from +4 to −2 were calculated, in a supercell of 48 atoms whose images lie 11.3 Å apart. There, at one mean-value k-point, away from Γ, VASP relaxed 20 defect structures with PBEsol, and then, with r²SCAN+rVV10, the best at each charge that the defect held. A relaxation stops, often at its first step in the second functional, once it is predicted to gain under 4 meV more in the first or 8 meV in the second, and that gain is counted. One that runs out of steps may have up to 50 meV left. The size correction (after Kumagai and Oba) uses a static permittivity of 16.1 to 16.5 by axis.", "VASP then ran DD-RSH-CAM on four of the defect's structures and on the perfect cell, with the atoms held. Those are the states that were stable in r²SCAN or might become so, and the hybrid hasn't tested any other charge. The valence-band top is the perfect cell's highest level, moved by r²SCAN's step from its k-point to the true top, and the gap of 0.9 eV is DD-RSH-CAM's by our DFT code. These values leave out spin–orbit coupling, which narrows the ground state's gap by 0.19 eV. DD-RSH-CAM's share of exact exchange falls from 100% at short range to 7% at long range, which is the inverse of the crystal's electronic permittivity, and is half way between at 0.4 Å.", "The remaining notes are on the crystal's structure and ground state.", "The ground state's two gaps alone don't show whether spin–orbit coupling has inverted the bands.", "Without spin–orbit coupling, a narrow gap in r²SCAN+rVV10 of a compound of Sb, Te, Hg or Tl can be too wide as well as too narrow.", "With spin–orbit coupling a gap in r²SCAN+rVV10 is usually too narrow, unless the bands are inverted, so it needn't be nearer the real one than the gap without."], "caution": "Some of these results are doubtful; see the notes after them.", "values": {"host_band_gap_eV": 0.92, "stable_charges": [0, -1, -2], "transition_levels": [{"charges": "0/-1", "above_valence_band_eV": null, "below_conduction_band_eV": null}, {"charges": "-1/-2", "above_valence_band_eV": null, "below_conduction_band_eV": null}]}, "structure": {"cell": {"a": 6.022, "c": 12.047}, "sites": [["Ga", "8i", 0.228, 0.228, 0.1223], ["Ge", "2a", 0, 0, 0], ["Sb", "4d", 0, 0.5, 0.25], ["Te", "2b", 0, 0, 0.5]], "relaxed_in": "r²SCAN+rVV10", "starting_structure": "a calculated one, made by putting other elements into a structure from the Materials Project or the Crystallography Open Database and relaxing it with the learned potential PET-OMat"}, "ground_state": {"method": "r²SCAN+rVV10", "program": "our DFT code", "energy_above_hull_meV_per_atom": 5, "magnetic_order": "none"}, "notes_on_the_results": {"notes": ["A carrier is widely spread in the hybrid. In so small a cell its exchange with itself and the size correction then make its level too deep, so that isn't settled. In our tests such acceptors came out 0.15 to 0.35 eV deeper than measured.", "As the Fermi level rises through the gap, the defect's charge goes from 0 to −1, then −2. (0/−1) isn't settled, and came out 0.21 eV above the valence-band top and 0.71 eV below the conduction-band bottom. (−1/−2) isn't settled, and came out 0.26 eV above the valence-band top and 0.66 eV below the conduction-band bottom. No positive state was found to be stable in the gap.", "Counting from the valence-band top, the study from r²SCAN+rVV10's energies, in HSE06's gap of 0.9 eV, has (0/−1) not settled; (−1/−2) at 0.08 eV. That puts (−1/−2) 0.83 eV below HSE06's conduction-band bottom.", "At a charge of 0, its 4 nearest Ga (at first 2.44 Å away) move by 0.3 to 0.5 Å inwards. At a charge of −1, with one unpaired electron and 52% of the atoms' spin on two Sb, one Ga atom nearby moves 2.7 Å, into the empty site, and then has 3 Ga at 2.43 Å. At a charge of −2, one Ga atom nearby moves 2.7 Å, into the empty site, and then has 3 Ga at 2.43 Å.", "At a charge of −1 a carrier has a wide orbital, which in so small a cell gains up to 0.12 eV too much by exchange with itself, so it may be bound that much less.", "At a charge of −1 and −2 it has in effect become Ga on Ge's site beside a vacancy of Ga. No barrier to that change was calculated, so a plain vacancy may persist, with other levels. Only the nearest neighbours are listed, so longer bonds may be left out."]}, "run_times": {"this_property": ["Our DFT code, r²SCAN DFPT permittivity and Born charges with their ground state (8 atoms, 200 k-points, further k-points of its own for the field's response): 1.9 min on 4 vCPUs (AMD EPYC 9R05).", "Our DFT code, RPA@r²SCAN dielectric matrix at one q-point with its ground state (8 atoms, 4 k-points, 911 empty bands, 150 eV screening cutoff): 13 s on 16 vCPUs (AMD EPYC).", "Our DFT code, DD-RSH-CAM single point (8 atoms, 75 k-points): 29 s on 16 vCPUs (AMD EPYC).", "Our DFT code, DD-RSH-CAM's screened stand-in single point with band energies (8 atoms, 75 k-points, bands at 2 k-points): 46 s on 16 vCPUs (AMD EPYC).", "Our DFT code, r²SCAN single point, 2 runs (8 atoms): 8 s (75 k-points) and 9 s (200 k-points) on 4 vCPUs (Intel Xeon).", "Our DFT code, r²SCAN single point with band energies, 3 runs (8 atoms, 5×5×5 k-mesh): from 9 s (bands at 4 k-points) to 20 s (bands at 70 k-points) on 4 vCPUs (Intel Xeon), summing to 39 s.", "Our DFT code, HSE06 single point with band energies (8 atoms, 75 k-points, bands at 1 k-point): 53 s on 16 vCPUs (AMD EPYC).", "Our DFT code, r²SCAN DFPT Γ-point phonons, permittivity and Born charges with their ground state (8 atoms, 200 k-points, further k-points of its own for the field's response): 2.4 min on 16 vCPUs (Intel Xeon).", "pydefect, finite-size charge corrections, 22 runs: 2 to 3 s each on 4 vCPUs, summing to 46 s.", "Its runs, timed or not, include those on the perfect crystal, and the semilocal search for the defect's structures."]}}